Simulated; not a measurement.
{"formula": "CaWO4", "space_group": "I4_1/a", "property": "sound speeds, the Debye temperature, and rough estimates of the thermal conductivity", "method": {"name": "Christoffel's equation for sound, starting from the crystal as relaxed in RPBE", "program": "dft", "run_in": "RPBE", "by_quantity": ["Debye temperature, longitudinal speed of sound, transverse speed of sound: RPBE, from the elastic constants"], "in_general": "The elastic constants, from strained cells in the ground state's own method, give the speeds and the Debye temperature. Cahill's model gives the conductivity of a glass, and Slack's formula a rough one for the crystal, with no scattering calculated and the anharmonicity guessed from Poisson's ratio. In our test on 51 measured crystals, with r²SCAN's elastic constants, Slack's was typically off by a factor of 2.6, either way. The ground state's own program gives the stresses. Our own scripts fit the elastic constants to them, and apply the published formulas."}, "structure": {"origin_choice": 2, "cell": {"a": 5.387, "c": 11.783}, "sites": [["Ca", "4a", 0, 0.25, 0.125], ["W", "4b", 0, 0.25, 0.625], ["O", "16f", 0.1425, 0.0077, 0.7085]], "relaxed_in": "RPBE", "starting_structure": "a measured one from the Crystallography Open Database"}, "values": {"longitudinal_sound_speed_of_a_polycrystal_in_km/s": 4.17, "shear_sound_speed_of_a_polycrystal_in_km/s": 2.21, "Debye_mean_of_the_sound_speeds_in_km/s": 2.46, "highest_sound_speed_in_any_direction_in_km/s": 4.5, "lowest_sound_speed_in_any_direction_in_km/s": 2.04, "acoustic_impedance_of_a_polycrystal_in_MRayl": 23.3, "Debye_temperature_from_the_elastic_constants_in_K": 302, "least_lattice_thermal_conductivity_at_300_K_by_Cahill's_model_in_W/(m_K)": 0.76, "lattice_thermal_conductivity_at_300_K_by_Slack's_formula_in_W/(m_K)": 1.9}, "notes_on_the_results": {"notes": ["Sound, from the elastic constants by the DFT code's RPBE: in a polycrystal 4.17 km/s lengthwise and 2.21 in shear, from a bulk modulus of 60.9 GPa, a shear modulus of 27.3 GPa and a density of 5.59 g/cm³. Its acoustic impedance is 23.3 MRayl.", "The three waves' speeds in km/s are 4.45, 2.19 and 2.04 along a; 4.09, 2.04 and 2.04 along c. Over all directions they range from 2.04 to 4.50.", "Debye temperature: 302 K, from a mean speed of 2.46 km/s, which is over the single crystal's directions and weights the slowest waves most.", "Cahill's model gives 0.76 W/(m K) at 300 K for the conductivity that its lattice would have as a glass, which is roughly the least that it could have.", "Slack's formula gives 1.9 W/(m K) at 300 K, for 12 atoms in the primitive cell and a Grüneisen parameter of 1.80, which is only guessed from Poisson's ratio, 0.30. No scattering of phonons was calculated."]}, "run_times": {"this_calculation": ["RPBE relaxation in a fixed cell for the elastic constants, 4 runs (12 atoms, 128 k-points): from 10 s (7 steps) to 21 s (6 steps) on 16 vCPUs (Intel Xeon), summing to 63 s.", "RPBE relaxation in a fixed cell for the elastic constants (12 atoms, 128 k-points, 2 steps): 31 s on 4 vCPUs (Intel Xeon).", "Together these used 19 vCPU-minutes."]}}